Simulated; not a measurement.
{"property": "capture of carriers at a defect's level", "host": "α-quartz SiO₂", "formula": "SiO2", "space_group": "P3_221", "defect": "Ir on a site of Si", "symbol": "Ir_Si", "level": "(+2/+1)", "series": ["Capture at the levels of Ir_Si in α-quartz SiO₂", "Capture at the (+2/+1) level of Ir_Si in α-quartz SiO₂, alone and with a neighbouring defect", "Capture at the (+2/+1) level of defects on a site of Si in α-quartz SiO₂", "Capture at the (+2/+1) level of Ir on a cation's site, in several hosts"], "method": "Every value is calculated by DFT, and not measured, in our plane-wave PAW DFT code. Each is under its method's name: the screened hybrid HSE06; DD-r²SCAN, which is r²SCAN with a share of 1/ε∞ = 0.417 of unscreened exact exchange; the middle-range hybrid HISS; or plain r²SCAN, whose gap is too narrow. The cell has 144 sites, on r²SCAN's lattice, with one mean-value k-point and smooth cutoffs centred on 510 eV (HSE06 and HISS) and 570 eV (DD-r²SCAN and r²SCAN). Each charge's start came from a search of many sites, shapes and spins in r²SCAN and HSE06. HSE06 relaxed those starts. To find two states that a downhill path joins, one charge's structure is then given the other charge and relaxed. Each method relaxed both states at those spins, and followed each along the line through the minima, with closed shells kept unpolarised. Lower electronic states were searched for at both minima's structures, and not at the other points. The points take a looser SCF tolerance than the default, which moved a test's energy by under 0.2 meV. Where the carrier leaves its orbital on the defect, the difference of the two curves is extended as a straight line. Levels have Kumagai and Oba's correction (Phys. Rev. B 89, 195205), and count from that method's own band edges. The ions beyond the cell are added, as a second vibration that a point charge displaces, to the relaxation energies, Huang–Rhys factors, light, barriers and cross-sections. Cross-sections follow Alkauskas, Yan and Van de Walle (Phys. Rev. B 90, 075202), on each method's anharmonic curves. All take HSE06's electron–phonon coupling with the bands within 26 meV of the edge, uncorrected for the cell's charge, and a point charge's Sommerfeld factor at HSE06's harmonic mean mass. That analysis is by our own code. There is no spin–orbit coupling, dispersion term, vibrational entropy or narrowing of the gap by vibrations.", "lab_check": {"result": "This kind missed most of the marks that were set before it was compared with measurements. Only its levels passed. The figures are HSE06's, mostly for Si, Ge and GaN, and no gate oxide or silicon nitride was checked.", "levels": "Passed in HSE06 and DD-r²SCAN, and missed in the other two. 55 of 57 were found, and missed by 0.13 eV on average (10% of the gap), and by up to 0.67. DD-r²SCAN's missed by 0.13, HISS's by 0.18 and r²SCAN's by 0.28. Differences within a host missed by 0.14 eV, which is 90% of their mean size, though those over 0.2 eV had the right sign in 93% of pairs. The only three in oxides (Ga₂O₃ and ZnO) were all about 0.4 eV too shallow (34 to 71% of their depth). HSE06's gaps of GaN and AlN are 8% too narrow, and the other hybrids' 5 to 16% too wide. Oxides' gaps may be further off.", "relaxation_energies": "Missed. 20 were too large by 0.17 eV on average (53% of the measured mean), as an offset and not a factor, and the other hybrids' were larger still. In GaN about 0.07 eV of that comes from how the measured ones are defined. Changes within a host were good to 28%, and those over 0.1 eV had the right sign in 96% of pairs. Ten phonon energies were 37% too low, largely as they leave out the ions beyond the cell.", "light": "Missed. All 16 energies were too low, by 0.45 eV on average (17%; DD-r²SCAN's missed by 12% and HISS's by 11%) and by up to 1.3 in ZnO, though changes over 0.2 eV within a host all had the right sign. Ten widths in GaN were within 11% on average, but their order was unreliable.", "cross_sections": "Missed badly. 30 of 44 got a value. The 16 that release under three times their relaxation energy were off by a median factor of 10, and by up to 10⁵. The other 14 were off by a median factor of about 6,000, and by up to 10¹⁰ or more, nearly all too low, as were all 7 at attractive centres.", "barriers": "Missed. The cross-sections' own had a value for only 11, which missed by 0.02 eV on average, or as much as their size. Of the 16 classical barriers on the curves, 8 were under 0.1 eV, and the rest were 0.12 to 2.3 eV. So a high barrier or a small cross-section here doesn't show that the real capture is slow."}, "known_error": "A random sample, of 69 levels of 25 defects, was repeated in HSE06 in a cell about twice as large, at one k-point. In gaps over 2 eV the levels moved by 0.3% of the gap on average, the relaxation energies by 1.5% of their mean and the barriers by 5% of theirs. In narrower gaps those were 1.3%, 7% and 27%, the last mostly in a few cases. Cross-sections typically moved under twofold, but at worst by over 10⁵ (in Ge). By the later, fuller set of those repeats, about one in nine distances between the minima, and one in seven Huang–Rhys factors, moved by 10% or more. Searching 26 crossings in all coordinates changed their barriers by about 20% of their mean, and lowered 5 by over 0.1 eV. In a small cell, VASP's HSE06 repeated 172 sums of the two relaxation energies to 0.3% of their mean in the wider gaps, and to 0.5% in the narrower. In one more it ended in another electronic state, and was 55% higher. A barrier that rests on an extended curve is rough. Searching 47 defects again, with three times the random moves, found a state that was over 0.1 eV lower at 5 of their 154 stable charges (3%), all in oxides.", "definitions": "Q is the mass-weighted distance along the straight line from the higher charge's minimum (x = 0) to the lower's (x = 1). A charge's relaxation energy is its energy at the other's structure above its own minimum. Its phonon energy is from the cell's curvature along Q about that minimum, and its Huang–Rhys factor counts the phonons in its relaxation. A barrier on the curves is the least classical energy at which the two states meet, with the carrier at its band's edge. Tunnelling or a crossing off the line can make a real activation energy far lower, and a repulsive centre's field adds to it. Marcus's is (released − λ)²/4λ, for the mean relaxation energy λ, where the two are within twofold. A capture is inverted if it releases more than the final charge's relaxation energy. Light's energies are vertical ones, between the level and that band's edge. They're given where they lie in the gap and both charges keep the carrier on the defect, and don't show that it glows. A width is at half height, for a Gaussian. It takes one vibration along the line for all those in the cell, and so is narrower than they would give wherever soft and stiff ones both take part. A cross-section is for direct capture by many phonons alone, into one final structure, and is the coefficient over √(3kT/m), with the density-of-states mass. It leaves out capture through excited or hydrogen-like states, other vibrations, Auger capture and light, so a real one can be far larger. The carrier is taken to be in its band, though many oxides trap holes by themselves. A host's atom between the sites, with an empty site beside it, has sometimes just swung aside by about 1 Å, with its bonds whole. A small v is a vacancy.", "notes_with_values_in_HSE06_unless_they_name_another_method": ["Some of these results are doubtful; see the notes after them."], "band_gap_eV": {"HSE06": 7.82, "DD-r²SCAN": 10.58, "HISS": 8.97, "r²SCAN": 6.61}, "level_above_valence_band_eV": {"HSE06": 0.14, "DD-r²SCAN": 1.34, "HISS": 0.43, "r²SCAN": -0.31}, "distance_between_the_minima_u½Å": {"HSE06": 3.72, "DD-r²SCAN": 3.97, "HISS": 4.03, "r²SCAN": 3.47}, "longest_move_of_an_atom_Å": {"HSE06": 0.32, "DD-r²SCAN": 0.34, "HISS": 0.33, "r²SCAN": 0.31}, "part_of_each_relaxation_energy_from_ions_beyond_the_cell_eV": 0.33, "states": [{"charge": 2, "net_spin_μB": 1, "structure_in_HSE06": "One Ir lies on a 4-fold site of Si, with 4 O at 1.77 to 1.80 Å.", "relaxation_is_a_rough_one_from_an_extended_curve_in": "r²SCAN", "relaxation_energy_eV": {"HSE06": 1.04, "DD-r²SCAN": 1.16, "HISS": 1.14, "r²SCAN": 0.92}, "phonon_energy_meV": {"HSE06": 21, "DD-r²SCAN": 21, "HISS": 20, "r²SCAN": 20}, "Huang_Rhys_factor": {"HSE06": 37.0, "DD-r²SCAN": 42.0, "HISS": 42.0, "r²SCAN": 32.0}}, {"charge": 1, "net_spin_μB": 0, "structure_in_HSE06": "One Ir lies on a 4-fold site of Si, with 4 O at 1.78 to 1.88 Å.", "relaxation_energy_eV": {"HSE06": 1.17, "DD-r²SCAN": 1.29, "HISS": 1.27, "r²SCAN": 1.03}, "phonon_energy_meV": {"HSE06": 26, "DD-r²SCAN": 27, "HISS": 26, "r²SCAN": 25}, "Huang_Rhys_factor": {"HSE06": 35.0, "DD-r²SCAN": 38.0, "HISS": 39.0, "r²SCAN": 30.0}}], "electron_capture": {"reaction": "Ir_Si(+2) + e⁻ → Ir_Si(+1)", "centre": "attractive", "energy_released_eV": {"HSE06": 7.68, "DD-r²SCAN": 9.24, "HISS": 8.54, "r²SCAN": 6.92}, "barrier_rests_on_an_extended_curve_in": "HSE06, DD-r²SCAN, HISS and r²SCAN", "barrier_on_the_curves_eV": {"HSE06": "over 2.5", "DD-r²SCAN": "over 2.5", "HISS": "over 2.5", "r²SCAN": "over 2.5"}, "Marcus's_barrier_eV": {"HSE06": "over 2.5", "DD-r²SCAN": "over 2.5", "HISS": "over 2.5", "r²SCAN": "over 2.5"}, "emitted_light_eV": {"HSE06": 6.51, "DD-r²SCAN": 7.95, "HISS": 7.27, "r²SCAN": 5.89}, "its_width_at_0_K_eV": {"HSE06": 0.55, "DD-r²SCAN": 0.56, "HISS": 0.55, "r²SCAN": 0.54}, "absorbed_light_that_frees_the_carrier_eV": {"DD-r²SCAN": 10.4}, "doubts_on_the_cross_section": "In HSE06 the capture releases over three times its relaxation energy, where one vibration gives far too little, and other routes usually take over. An attractive centre often captures much faster through its hydrogen-like states.", "direct_multiphonon_cross_section_at_300_K_cm²": {"HSE06": "under 1e-24", "DD-r²SCAN": "under 1e-24", "HISS": "under 1e-24", "r²SCAN": "under 1e-24"}, "in_HSE06": {"coupling_eV_per_u½Å": 0.013, "coupling_taken_at": "Ir_Si(+2)", "Sommerfeld_factor_at_300_K": 51.0}}, "hole_capture": {"reaction": "Ir_Si(+1) + h⁺ → Ir_Si(+2)", "centre": "repulsive", "energy_released_eV": {"HSE06": 0.14, "DD-r²SCAN": 1.34, "HISS": 0.43, "r²SCAN": -0.31}, "barrier_rests_on_an_extended_curve_in": "DD-r²SCAN", "barrier_on_the_curves_eV": {"DD-r²SCAN": 0.0}, "Marcus's_barrier_eV": {"HSE06": 0.21, "DD-r²SCAN": 0.0, "HISS": 0.12, "r²SCAN": 0.43}, "emitted_light_eV": {"DD-r²SCAN": 0.18}, "absorbed_light_that_frees_the_carrier_eV": {"HSE06": 1.31, "DD-r²SCAN": 2.63, "HISS": 1.7, "r²SCAN": 0.72}, "doubts_on_the_cross_section": "The coupling along the line is very weak, as it is where symmetry forbids it, so other vibrations, or a band just past the edge, may carry the capture. A point charge overstates the repulsion of so heavy or weakly screened a carrier.", "direct_multiphonon_cross_section_at_300_K_cm²": {"HSE06": "under 1e-24", "DD-r²SCAN": "under 1e-24", "HISS": "under 1e-24", "r²SCAN": "under 1e-24"}, "in_HSE06": {"coupling_eV_per_u½Å": 0.0025, "coupling_taken_at": "Ir_Si(+2)", "Sommerfeld_factor_at_300_K": 4.2e-10}}, "agreement_between_methods": {"the_level_lies": {"in the gap's lower half": "HSE06, DD-r²SCAN and HISS", "outside the gap": "r²SCAN"}, "the_lower_barrier_on_the_curves_is": {"the hole's": "HSE06, DD-r²SCAN, HISS and r²SCAN"}, "the_electron's_capture_is": {"inverted": "HSE06, DD-r²SCAN, HISS and r²SCAN"}, "the_hole's_capture_is": {"not inverted": "HSE06, HISS and r²SCAN", "inverted": "DD-r²SCAN"}, "range_of_λ_among_the_hybrids_as_percent_of_its_mean": 10}, "atoms_in_HSE06": {"orbital_that_takes_the_carrier": "By Löwdin's projections at x = 0.5 and one k-point, which can make like atoms differ, it has 45% on Ir1 (mostly d), 15% on O3 (mostly p), 13% on O2 (mostly p), 11% on O4 (mostly p) and 8% on O1 (mostly p), and 0% on the half of the atoms that is furthest from the defect.", "bonds_and_near_distances_that_change_most_Å_from_+2_to_+1": ["O3–Ir1 1.795 → 1.881", "Si2–O3 1.741 → 1.656", "Si3–O2 1.739 → 1.678", "O4–Si1 1.740 → 1.687", "Si4–O1 1.739 → 1.689", "O2–Ir1 1.773 → 1.819"], "columns": "atom | place at x = 0, in Å from the defect's middle | move to x = 1, in Å | moments at x = 0 and 1, in μB | Bader charges likewise", "nearest_atoms": ["Ir1 | 0.00 0.00 0.00 | -0.14 0.02 -0.11 | 0.47 0.00 | 2.27 2.06", "O1 | -0.04 -1.23 -1.28 | -0.03 -0.08 -0.02 | 0.11 0.00 | -1.02 -1.13", "O2 | -1.03 -0.63 1.30 | 0.13 0.22 0.19 | 0.11 0.00 | -1.02 -1.16", "O3 | 1.38 0.66 0.94 | 0.06 -0.06 -0.21 | 0.12 0.00 | -1.01 -1.18", "O4 | -0.12 1.52 -0.95 | -0.04 0.17 0.10 | 0.12 0.00 | -1.01 -1.14", "Si1 | -1.44 2.12 -1.92 | 0.03 0.03 0.04 | 0.01 0.00 | 3.33 3.33", "Si2 | 2.55 -0.16 1.93 | -0.11 0.03 -0.10 | 0.01 0.00 | 3.33 3.34", "Si3 | -2.60 -0.20 1.91 | 0.10 0.02 0.03 | 0.01 0.00 | 3.33 3.33", "Si4 | 1.12 -2.37 -1.90 | -0.01 0.00 0.03 | 0.01 0.00 | 3.33 3.34"]}, "curves_in_HSE06": {"columns": "x | Q in u½Å | the cell's energy in eV above its own minimum, of Ir_Si(+2) | of Ir_Si(+1). Brackets mark a point that the curve leaves out, as one charge's electrons are changing their state there or before it, and a dash one that wasn't obtained.", "points": ["-1.67 | -6.21 | 2.620 | –", "-1.29 | -4.80 | 1.438 | (3.314)", "-0.90 | -3.35 | 0.641 | 2.351", "-0.44 | -1.65 | 0.142 | 1.507", "0.00 | 0.00 | 0.000 | 0.838", "0.25 | 0.93 | 0.044 | 0.514", "0.50 | 1.86 | 0.180 | 0.249", "0.75 | 2.79 | 0.411 | 0.067", "1.00 | 3.72 | (0.705) | 0.000", "1.37 | 5.09 | (1.123) | 0.166", "1.69 | 6.29 | – | 0.613", "2.03 | 7.55 | – | 1.400", "2.39 | 8.90 | – | 2.585"]}, "host_crystal": {"primitive_cell_Å": ["4.9192 0.0000 0.0000", "-2.4596 4.2602 0.0000", "0.0000 0.0000 5.4160"], "supercell_matrix": [[-2, 1, 0], [-2, -3, 0], [2, 1, 2]], "nearest_image_Å": 13, "means_over_directions_in_r²SCAN": {"optical_permittivity": 2.4, "static_permittivity": 4.5, "mean_longitudinal_optical_phonon_meV": 124}, "masses_of_one_band_and_valley_in_HSE06": {"electron": {"density_of_states": 0.49, "harmonic_mean": 0.49}, "hole": {"density_of_states": 4.2, "harmonic_mean": 3.0}}}, "notes_on_the_results": {"notes_with_values_in_HSE06_unless_they_name_another_method": ["In HSE06, DD-r²SCAN and HISS the carrier changes its orbital on the defect between the minima. The curves keep to one orbital, so barriers beyond that change are less sure.", "In r²SCAN the level lies outside the gap, so one of the two charges would give up its carrier to a band.", "A level that involves a strongly relaxed state can depend on the cell. "]}, "run_times": ["HSE06 relaxation and search for lower electronic states in our DFT code, 3 runs (144 atoms): 29 to 31 s each on one H200.", "HSE06 in our DFT code: both charges' relaxations, the points of both curves, and the searches for lower electronic states (144 atoms): 164 s on one H200.", "HSE06 relaxation of the perfect supercell, and band edges in the primitive cell, in our DFT code (144 atoms): 15 s on one H200.", "HSE06 electron–phonon couplings with the band edges in our DFT code (144 atoms): 102 s on one H200.", "DD-r²SCAN in our DFT code: both charges' relaxations, the points of both curves, and the searches for lower electronic states (144 atoms): 305 s on one H200.", "DD-r²SCAN relaxation of the perfect supercell, and band edges in the primitive cell, in our DFT code (144 atoms): 16 s on one H200.", "HISS in our DFT code: both charges' relaxations, the points of both curves, and the searches for lower electronic states (144 atoms): 228 s on one H200.", "HISS relaxation of the perfect supercell, and band edges in the primitive cell, in our DFT code (144 atoms): 24 s on one H200.", "r²SCAN in our DFT code: both charges' relaxations, the points of both curves, and the searches for lower electronic states (144 atoms): 692 s on 32 vCPUs (AMD EPYC).", "r²SCAN relaxation of the perfect supercell, and band edges in the primitive cell, in our DFT code (144 atoms): 10 s on 32 vCPUs (AMD EPYC)."]}